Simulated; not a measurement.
{"formula": "LaPdSbO6", "space_group": "P312", "property": "Raman spectrum", "method": {"name": "harmonic modes at Γ, from force constants, Born charges and Raman tensors by perturbation theory in r²SCAN, with Placzek's formula for a powder's areas at 532 nm and 300 K, off resonance", "program": "The DFT code, with our own scripts for the modes, their symmetries and their areas", "known_error": "In our tests on 40 insulators, half of 110 measured Raman lines were met within 1.4%, and nine in ten within 7%; the line of largest area was the one that is measured strongest in 8 of 10 crystals (whose spectra we took from memory), and no efficiency was set against a measured one."}, "notes": ["Strongest means of largest area. Widths aren't calculated, and a narrow line may stand taller.", "Only a few kinds of bond are examined in naming a mode's motion, so it may also stretch others.", "Stability away from Γ wasn't calculated.", "The values leave out spin–orbit coupling.", "The remaining notes are on the crystal's structure and ground state.", "In our tests on compounds of Rh, Ir, Pd, Pt or Au with oxygen or a halogen, the gap in r²SCAN was typically 30 to 50% narrower than HSE06's, which may itself be too wide."], "caution": "Some of these results are doubtful; see the notes after them.", "structure": {"cell": {"a": 5.232, "c": 5.237}, "sites": [["La", "1a", 0, 0, 0], ["Pd", "1d", "1/3", "2/3", 0.5], ["Sb", "1f", "2/3", "1/3", 0.5], ["O", "6l", 0.3673, 0.0014, 0.7107]], "relaxed_in": "r²SCAN", "starting_structure": "a calculated one, made by putting other elements into a structure from the Materials Project or the Crystallography Open Database and relaxing it with the learned potential PET-OMat"}, "values": {"lines_allowed_by_symmetry": 11, "strongest_line_cm-1": 583, "strongest_line_percent_of_area": 31, "strongest_line_efficiency_1e-9_per_cm_per_sr": 730, "total_efficiency_1e-9_per_cm_per_sr": 2400, "lines": [{"frequency_cm-1": 121, "symmetry": "E", "area_percent_of_strongest": "<1", "kinetic_energy_and_motion": "La 69%"}, {"frequency_cm-1": 226, "symmetry": "E", "area_percent_of_strongest": 15, "kinetic_energy_and_motion": "O 91%"}, {"frequency_cm-1": 293, "symmetry": "E", "area_percent_of_strongest": 3, "kinetic_energy_and_motion": "O 55%, Sb 38%"}, {"frequency_cm-1": 322, "symmetry": "E", "area_percent_of_strongest": 16, "kinetic_energy_and_motion": "O 53%, Pd 35%"}, {"frequency_cm-1": 329, "symmetry": "A1", "area_percent_of_strongest": 1, "kinetic_energy_and_motion": "O 100%"}, {"frequency_cm-1": 493, "symmetry": "E", "area_percent_of_strongest": 2, "kinetic_energy_and_motion": "O 83%, Pd 16%; stretches Pd–O"}, {"frequency_cm-1": 527, "symmetry": "E", "area_percent_of_strongest": "<1", "kinetic_energy_and_motion": "O 92%; stretches Sb–O"}, {"frequency_cm-1": 556, "symmetry": "E", "area_percent_of_strongest": 83, "kinetic_energy_and_motion": "O 99%; stretches Pd–O"}, {"frequency_cm-1": 583, "symmetry": "A1", "area_percent_of_strongest": 100, "kinetic_energy_and_motion": "O 100%; stretches Pd–O"}, {"frequency_cm-1": 628, "symmetry": "E", "area_percent_of_strongest": 38, "kinetic_energy_and_motion": "O 95%; stretches Sb–O"}, {"frequency_cm-1": 675, "symmetry": "A1", "area_percent_of_strongest": 64, "kinetic_energy_and_motion": "O 100%; stretches Sb–O"}], "optical_modes_by_where_symmetry_allows_them": {"Raman": "3A1", "infrared": "5A2", "Raman and infrared": "8E"}, "mean_electronic_permittivity": 4.96}, "ground_state": {"method": "r²SCAN", "program": "dft", "energy_above_hull_meV_per_atom": 0, "magnetic_order": "none"}, "notes_on_the_results": {"notes": ["The line at 556 cm⁻¹ is 83% as strong as the strongest, so a small error could make them change places.", "In the vibration at 583 cm⁻¹, with the largest move of an atom taken as 0.1 Å, the first-order changes of length include +0.06 Å for Sb–O (1.99 Å long), −0.09 Å for Pd–O (2.00 Å long) and +0.03 Å for La–O (2.44 Å long).", "With a least direct gap of only 2.23 eV in r²SCAN, the Raman strengths are rough, and in our test a gap of 1.2 eV gave ZnO the wrong strongest line. They grow fast as a gap narrows, so any error in the gap shows in them, and a laser of 2.33 eV that is near the real gap, or above it, gives other strengths, by resonance.", "Polar modes are given at their transverse frequencies, with only the Raman area that is scattered within about 15 cm⁻¹ of those. Their longitudinal and oblique waves scatter at other frequencies, up to 682 cm⁻¹, and are left out of the lines, the total and the shares."]}, "run_times": {"this_property": ["r²SCAN DFPT Γ-point phonons, permittivity and Born charges with their ground state (9 atoms, 5×5×5 k-mesh, further k-points of its own for the field's response): 99 s on 4 vCPUs (Intel Xeon Platinum 8259CL).", "r²SCAN DFPT Raman tensors and χ⁽²⁾ with their ground state (9 atoms, 5×5×5 k-mesh, further k-points of its own for the field's response): 17 s on 16 vCPUs (AMD EPYC).", "Together these used 11 vCPU-minutes."]}}